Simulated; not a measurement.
{"formula": "C16H13NO3", "space_group": "P-1", "property": "relaxed structure and formation energy", "method": {"name": "r²SCAN+rVV10", "program": "dft", "known_error": "On molecular and organic crystals with hydrogen in our tests, none with a Hubbard U, it put 14 formation energies 0.1 eV per atom below their measured enthalpies, and made volumes 5% too small, on average. Its competing phases and elements may have used any of our builds. Put on one zero, their energies agreed within 0.13 meV per atom in nine of ten, but about one magnetic run in fifty ended in another state."}, "notes": ["The hull is built from a list of measured and predicted phases of these elements, in the same method. Most of those were relaxed by a learned potential and then loosely by DFT, which in a few left the potential's cell as it was.", "The formation energy leaves out zero-point energy, which matters with so much hydrogen.", "The cohesive energy is relative to free atoms, and not to free molecules.", "An organic compound can lie far above the hull and still keep, since its bonds change only over high barriers.", "The groups are judged by their atoms' distances, and leave out bonds to metals.", "A label such as C1 counts that element's sites, in the structure's order.", "The formation energy is relative to graphite, H₂ molecules, O₂ molecules and N₂ molecules.", "Our list of phases has no other structure of this formula, so none was compared."], "caution": "Some of these results are doubtful; see the notes after them.", "structure": {"cell": {"a": 6.941, "b": 7.533, "c": 11.549, "alpha": 82.52, "beta": 79.81, "gamma": 86.8}, "sites": [["C", "2i", 0.0095, 0.0298, 0.2319], ["C", "2i", 0.0127, 0.0748, 0.6553], ["C", "2i", 0.0562, 0.2246, 0.0103], ["C", "2i", 0.0656, 0.3259, 0.8956], ["C", "2i", 0.0922, 0.4959, 0.257], ["C", "2i", 0.1054, 0.598, 0.14], ["C", "2i", 0.13, 0.7947, 0.9122], ["C", "2i", 0.1459, 0.8387, 0.3852], ["C", "2i", 0.2025, 0.0452, 0.1621], ["C", "2i", 0.2211, 0.1446, 0.0501], ["C", "2i", 0.2627, 0.325, 0.3962], ["C", "2i", 0.2874, 0.6185, 0.0613], ["C", "2i", 0.2999, 0.7105, 0.951], ["C", "2i", 0.3353, 0.8534, 0.3155], ["C", "2i", 0.3634, 0.9556, 0.2075], ["C", "2i", 0.4727, 0.2783, 0.4077], ["H", "2i", 0.1274, 0.7581, 0.4713], ["H", "2i", 0.1592, 0.0835, 0.6038], ["H", "2i", 0.1795, 0.206, 0.3963], ["H", "2i", 0.1867, 0.4015, 0.4659], ["H", "2i", 0.2163, 0.4201, 0.7533], ["H", "2i", 0.3637, 0.1592, -0.0056], ["H", "2i", 0.4177, 0.5592, 0.0922], ["H", "2i", 0.4374, 0.7224, 0.8899], ["H", "2i", 0.4592, 0.7819, 0.347], ["H", "2i", 0.477, 0.1799, 0.4855], ["H", "2i", 0.4495, 0.6043, 0.5817], ["H", "2i", 0.4481, 0.781, 0.6691], ["H", "2i", 0.5096, 0.9682, 0.1562], ["O", "2i", 0.0635, 0.5314, 0.6736], ["O", "2i", 0.2404, 0.3429, 0.8268], ["O", "2i", 0.2645, 0.4331, 0.2826], ["N", "2i", 0.1504, 0.8904, 0.8051]], "relaxed_in": "r²SCAN+rVV10", "before_relaxation": {"source": "a measured one from the Crystallography Open Database", "space_group": "P-1", "cell": {"a": 7.11, "b": 7.857, "c": 11.773, "alpha": 82.03, "beta": 79.91, "gamma": 85.89}, "sites": [["C", "2i", 0.0099, 0.0371, 0.2268], ["C", "2i", 0.0102, 0.0634, 0.6618], ["C", "2i", 0.0536, 0.2252, 0.0097], ["C", "2i", 0.0619, 0.3248, 0.8971], ["C", "2i", 0.0901, 0.5011, 0.2546], ["C", "2i", 0.1026, 0.6001, 0.1387], ["C", "2i", 0.1274, 0.7914, 0.9154], ["C", "2i", 0.1439, 0.8542, 0.3785], ["C", "2i", 0.1969, 0.0494, 0.1589], ["C", "2i", 0.2149, 0.1456, 0.0494], ["C", "2i", 0.2617, 0.3391, 0.3928], ["C", "2i", 0.2815, 0.6192, 0.0618], ["C", "2i", 0.2937, 0.7081, 0.9547], ["C", "2i", 0.3275, 0.8664, 0.3109], ["C", "2i", 0.3542, 0.962, 0.205], ["C", "2i", 0.465, 0.2963, 0.4044], ["H", "2i", 0.128, 0.7891, 0.4515], ["H", "2i", 0.1306, 0.0727, 0.616], ["H", "2i", 0.1938, 0.2346, 0.3989], ["H", "2i", 0.2001, 0.4052, 0.4539], ["H", "2i", 0.2288, 0.4002, 0.7705], ["H", "2i", 0.3346, 0.1566, 0.0029], ["H", "2i", 0.3923, 0.5688, 0.0864], ["H", "2i", 0.4116, 0.7154, 0.9058], ["H", "2i", 0.4316, 0.8081, 0.3393], ["H", "2i", 0.4711, 0.2218, 0.4756], ["H", "2i", 0.4721, 0.5998, 0.5949], ["H", "2i", 0.4727, 0.7606, 0.6602], ["H", "2i", 0.4768, 0.9705, 0.162], ["O", "2i", 0.0594, 0.522, 0.677], ["O", "2i", 0.2362, 0.3364, 0.831], ["O", "2i", 0.2593, 0.4392, 0.2795], ["N", "2i", 0.1481, 0.8844, 0.8096]]}}, "values": {"formation_energy_eV_per_atom": -0.195, "energy_above_hull_meV_per_atom": 181, "cohesive_energy_eV_per_atom": 5.26, "band_gap_eV": 1.95, "gap_is_direct": false, "least_direct_gap_eV": 2.01, "density_g_per_cm3": 1.51, "volume_Å3_per_atom": 8.92, "magnetic_order": "none", "covalent_groups_of_non_metals_per_formula_unit": {"C16H13NO3": 1}, "dimensions_of_bonding": 0, "is_polar": false, "nearest_neighbours_Å": {"H–O": 1.0, "C–H": 1.08, "C–O": 1.24, "C–N": 1.34, "C–C": 1.36}, "neighbours": {"C1 and C7": "1 N at 1.34 Å and 2 C at 1.42 to 1.44 Å", "C2, C8, C10, C12, C13, C14 and C15": "1 H at 1.08 to 1.09 Å and 2 C at 1.36 to 1.42 Å (C–C–C 120 to 122°)", "C3, C6 and C9": "3 C at 1.39 to 1.46 Å", "C4": "1 O at 1.33 Å and 2 C at 1.39 and 1.43 Å", "C5": "2 O at 1.24 and 1.33 Å and 1 C at 1.46 Å", "C11": "2 H at 1.09 Å (109° apart), 1 O at 1.45 Å and 1 C at 1.51 Å (O–C–C 107°)", "C16": "3 H at 1.09 Å and 1 C at 1.51 Å", "H1, H2, H3, H4, H6, H7, H8, H9, H10, H11, H12 and H13": "1 C at 1.08 to 1.09 Å", "H5": "1 O at 1.00 Å, facing 1 O at 1.65 Å (O–H···O 150°)", "O1": "1 C at 1.24 Å", "O2": "1 H at 1.00 Å and 1 C at 1.33 Å", "O3": "2 C at 1.33 and 1.45 Å (117° apart)", "N": "2 C at 1.34 Å (119° apart)"}, "lowest_mixture_of_other_formulas": [{"formula": "C", "share_of_atoms": 0.455}, {"formula": "NH3·H2O", "space_group": "Pbca", "share_of_atoms": 0.212, "formation_energy_eV_per_atom": -0.675}, {"formula": "H2O", "space_group": "R-3", "share_of_atoms": 0.182, "formation_energy_eV_per_atom": -1.067, "structure_is_from": "the Materials Project"}, {"formula": "CH4", "space_group": "I-43m", "share_of_atoms": 0.151, "formation_energy_eV_per_atom": -0.258, "structure_is_from": "the Materials Project"}], "energy_above_that_mixture_meV_per_atom": 181}, "measured": ["Measured at an unlisted temperature: a = 7.110 Å, b = 7.857 Å, c = 11.773 Å, α = 82.03°, β = 79.91° and γ = 85.89° (Bhatta et al., Organic & biomolecular chemistry, 2023; COD 7159596). The relaxed volume is 8.1% smaller. In the measured cell, the relaxed fractional coordinates put every atom but H within 0.15 Å of its measured place, and every H within 0.34 Å. A measured place of H is often rough, above all where it was found with X-rays, which hardly see H and put it too near the atom that it is bonded to."], "notes_on_the_results": {"notes": ["DFT reaches this structure both by itself and after a learned potential has taken the relaxation's first steps. No distortion of lower symmetry was looked for, except any that an order of spins or orbitals brings, so the crystal may be unstable against one.", "Its volume ends 8% smaller than in the measured structure from which it began. The calculation leaves out thermal and zero-point expansion.", "The strongest bonds, judged by their lengths, form separate C₁₆H₁₃O₃N groups, and the shortest contact between those is H–H at 2.12 Å. Between atoms other than H it is C–C at 3.21 Å.", "No moments survive from a start with parallel spins.", "The band gap is indirect, from the zone-boundary point k = (0, 0.5, 0.5) to the zone-boundary point k = (0, 0.5, 0). At their nearest, the two edges' k-points lie 0.28 Å⁻¹ apart. The least direct gap lies at a point near k = (0.01, 0.5, 0.26). Here k is in the reciprocal axes of the conventional cell.", "In our tests on crystals of molecules, so narrow a gap in r²SCAN+rVV10 was typically 25 to 40% narrower than HSE06's, which may itself be too narrow."]}, "run_times": {"relaxation_and_ground_state": ["The learned potential PET-MAD, first guess at the structure, which DFT may not use (66 atoms): 49 s on 4 vCPUs (AMD EPYC).", "r²SCAN+rVV10 single point, 2 runs (66 atoms, 18 k-points, spin-polarised): 13 to 17 s each on 16 vCPUs (AMD EPYC).", "r²SCAN+rVV10 relaxation, 5 runs (66 atoms): from 9 s (18 k-points, 2 steps) to 35 s (18 k-points, 14 steps) on 16 vCPUs (AMD EPYC), summing to 1.9 min.", "r²SCAN+rVV10 single point with band energies, 3 runs (66 atoms, 18 k-points): from 10 s (bands at 15 k-points) to 27 s (bands at 105 k-points) on 16 vCPUs (AMD EPYC), summing to 59 s.", "Together these used 57 vCPU-minutes."]}}